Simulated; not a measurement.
{"formula": "CdFeTeO6", "space_group": "P4_2nm", "property": "Bader charges", "method": {"name": "r²SCAN+U (U = 2.5 eV on Fe), with Bader's analysis of the density", "program": "our DFT code", "known_error": "In our tests on over 100 crystals, our DFT code's and VASP's mean charges of an element differed by 0.01 e in the median, and by about 0.3 e at most, in perchlorates, where our DFT code's match a calculation with all the electrons."}, "notes": ["Sites are numbered by element in the order of the structure's list, and are given only where an element's atoms differ by 0.05 e or more.", "A Bader charge is not an oxidation state: in a salt it's usually smaller, and in an alloy it also counts how the atoms share the space.", "Our own script averages the atoms' charges, and gives any maximum of the density on a bond between two like atoms of a non-metal or metalloid to those atoms.", "Electrons between the atoms, as in an electride, count as an atom's unless the density has a maximum there.", "The values leave out spin–orbit coupling.", "The remaining notes are on the crystal's structure and ground state.", "r²SCAN+U can choose the wrong magnetic order, or give one to a crystal that really has none."], "caution": "The crystal's structure or ground state is in some doubt; see the notes after the results.", "values": {"mean_charges_e": {"Cd": 1.44, "Fe": 2.01, "Te": 3.44, "O": -1.15}, "charges_of_unlike_sites_e": {"O1": -1.11, "O2": -1.17, "O3": -1.16}, "mean_basin_volumes_Å3": {"Cd": 13.1, "Fe": 7.6, "Te": 8.7, "O": 12.8}}, "structure": {"cell": {"a": 4.754, "c": 9.417}, "sites": [["Cd", "2a", 0, 0, 0], ["Fe", "2a", 0, 0, 0.3295], ["Te", "2a", 0, 0, 0.6676], ["O", "4c", 0.1743, 0.1743, 0.5018], ["O", "4c", 0.2014, 0.2014, 0.8106], ["O", "4c", 0.2124, 0.2124, 0.1792]], "relaxed_in": "r²SCAN+U (U = 2.5 eV on Fe)", "starting_structure": "a calculated one from the Alexandria database"}, "ground_state": {"method": "r²SCAN+U", "program": "our DFT code", "energy_above_hull_meV_per_atom": 141, "magnetic_order": "antiferromagnetic", "kind_of_order_is_decided_in_this_method": false}, "notes_on_the_results": {"notes": ["The remaining notes are on the crystal's structure and ground state.", "The magnetic order is undecided, since the lowest states are too close to rank with confidence.", "The crystal comes out as a metal with its U, which suits insulators: a U favours moments, and an order of charges or orbitals that would open a gap can be missed."]}, "run_times": {"this_property": ["Our DFT code, r²SCAN+U single point with Bader charges (36 atoms, 256 k-points, spin-polarised): 1.9 min on 16 vCPUs (Intel Xeon)."]}}